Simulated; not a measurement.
{"formula": "MgRhIn4", "space_group": "I4/mcm", "property": "Bader charges", "method": {"name": "r²SCAN, with Bader's analysis of the density", "program": "our DFT code", "known_error": "In our tests on over 100 crystals, our DFT code's and VASP's mean charges of an element differed by 0.01 e in the median, and by about 0.3 e at most, in perchlorates, where our DFT code's match a calculation with all the electrons."}, "notes": ["A Bader charge is not an oxidation state: in a salt it's usually smaller, and in an alloy it also counts how the atoms share the space.", "Our own script averages the atoms' charges, and gives any maximum of the density on a bond between two like atoms of a non-metal or metalloid to those atoms.", "Electrons between the atoms, as in an electride, count as an atom's unless the density has a maximum there."], "caution": "The crystal's structure or ground state is in some doubt; see the notes after the results.", "values": {"mean_charges_e": {"Mg": 1.55, "Rh": -1.4, "In": -0.04}, "mean_basin_volumes_Å3": {"Mg": 6.5, "Rh": 23.6, "In": 24.9}}, "structure": {"cell": {"a": 6.907, "c": 10.89}, "sites": [["Mg", "4c", 0, 0, 0], ["Rh", "4a", 0, 0, 0.25], ["In", "16l", 0.1579, 0.6579, 0.1423]], "relaxed_in": "r²SCAN", "starting_structure": "a calculated one, made by putting other elements into a structure from the Materials Project or the Crystallography Open Database and relaxing it with the learned potential PET-OMat"}, "ground_state": {"method": "r²SCAN", "program": "our DFT code", "energy_above_hull_meV_per_atom": 10, "magnetic_order": "none"}, "notes_on_the_results": {"notes": ["The remaining notes are on the crystal's structure and ground state.", "Learned potentials relaxed some other structures of this formula and put them higher, and DFT didn't calculate them, so one may still be lower."]}, "run_times": {"this_property": ["Our DFT code, r²SCAN single point with Bader charges (12 atoms, 7×7×7 k-mesh): 31 s on 4 vCPUs (AMD EPYC)."]}}